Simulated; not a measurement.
{"formula": "AgCu2TeO6", "space_group": "C2/c", "property": "vacancy", "of": {"defect": "Ag vacancy", "charge": 0}, "method": {"name": "r²SCAN supercell, relaxed in a fixed cell", "program": "dft", "known_error": "In 25 pure metals the vacancy's energy was 0.3 eV from the measured one on average and up to 1.1 eV off, and five vacancies other than O's in compounds with a gap were 0.2 to 1.1 eV too low; no alloy or metallic compound was checked, and of magnetic compounds only two oxides, whose O vacancies were 0.3 and 0.9 eV too high."}, "notes": ["It is in an antiferromagnetic supercell of 80 atoms that repeats every 10.4 Å.", "In the compound the chemical potential of Ag is at most its element's, and wherever it is lower, the vacancy costs less by as much.", "Only the neutral defect was calculated, though in a crystal with a gap a charged one may cost less.", "The values leave out spin–orbit coupling.", "The remaining notes are on the crystal's structure and ground state.", "r²SCAN binds monovalent Cu in oxides too weakly against divalent Cu and the metal, by about 0.1 eV for each Cu atom in our test against measurement. So it makes Cu₂O unstable against CuO and Cu, though the real one is stable.", "r²SCAN can choose the wrong magnetic order, or give one to a crystal that really has none."], "caution": "Some of these results are doubtful; see the notes after them.", "values": {"formation_energy_with_its_atom_put_in_its_element_eV": 1.74, "the_same_with_no_atom_moved_eV": 2.29, "element_as": "fcc Ag (space group Fm-3m)", "change_of_net_moment_muB": 1.0}, "structure": {"cell": {"a": 10.416, "b": 8.236, "c": 6.772, "beta": 110.6}, "sites": [["Ag", "4e", 0, 0.1222, 0.25], ["Cu", "8f", 0.1872, 0.45, 0.1132], ["Te", "4e", 0, 0.7339, 0.25], ["O", "8f", 0.0323, 0.3081, 0.0446], ["O", "8f", 0.1201, 0.0882, 0.7378], ["O", "8f", 0.1596, 0.4129, 0.823]], "relaxed_in": "r²SCAN", "starting_structure": "a calculated one from the Alexandria database"}, "ground_state": {"method": "r²SCAN", "program": "dft", "energy_above_hull_meV_per_atom": 94, "magnetic_order": "antiferromagnetic"}, "notes_on_the_results": {"notes": ["Relaxing moves the nearest atoms: 4 O by between 0.13 Å inwards and 0.24 Å outwards. The distances that shorten by 0.4 Å or more, to under 3.6 Å, are 2 Ag–O from 3.11 to 2.33 Å, 2 Cu–O from 2.94 to 2.20 Å and 2 O–O from 3.37 to 2.96 Å.", "The crystal's gap in r²SCAN is 0.45 eV, and the vacancy leaves 4.0 empty states in it, about 0.3 eV above the valence band (from 0.0 to 0.4 eV in this cell).", "Many real oxides, nitrides and halides trap a hole on one or two anions beside a cation's vacancy, and a functional without exact exchange tends to spread it. So such a vacancy's empty levels may lie much deeper in the gap, and nothing here shows that it is a shallow acceptor.", "A learned potential (PET-OMat) gave DFT its first guess. It also pushed the atoms around this vacancy to look for other minima, and the lowest that it reached in that way led DFT to a higher form. DFT also started from the undistorted crystal, and that gave the form that counts. Also relaxed: the same site from a pushed guess, 0.04 eV higher (its largest move is Ag's 0.50 Å and its shortest new contact is Cu–O at 2.10 Å); the same site from its first guess, 0.06 eV higher (its largest move is O's 0.46 Å and its shortest new contact is Cu–O at 2.12 Å).", "The remaining notes are on the crystal's structure and ground state.", "Without a U, the gap in r²SCAN of a compound with moments on an open d shell can be several times too narrow."]}, "run_times": {"this_property": ["The learned potential PET-OMat, relaxations of a supercell with a vacancy (79 atoms, 1 defect position): 3.5 min on 16 vCPUs (AMD EPYC).", "r²SCAN relaxation in a fixed cell, 4 runs (12 k-points, spin-polarised): from 1.7 min (80 atoms, 7 steps) to 3.4 min (79 atoms, 9 steps) on 16 vCPUs, summing to 8.9 min.", "r²SCAN single point, 10 runs (spin-polarised): from 14 s (40 atoms, 24 k-points) to 5.2 min (79 atoms, 40 k-points) on 16 vCPUs, summing to 15 min.", "Together these used 7.4 vCPU-hours.", "Its runs, timed or not, include those on the perfect crystal, but not any shared ones behind its element's energy."]}}